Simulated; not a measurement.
{"formula": "ScMg3Co8", "space_group": "P3m1", "property": "magnetocrystalline anisotropy and orbital moments", "method": {"name": "r²SCAN with spin–orbit coupling, in the projected form, by second variation, summed by tetrahedra, without the spins' canting", "program": "dft", "known_error": "On 20 ferromagnetic metals in our tests, given their measured structures and orders, it had the measured easy direction for 16 and the anisotropy constant within a factor of two for 10, but another order can reverse its sign. r²SCAN has no unique form for spins that can tilt. On 60 random magnets with small cells, in the DFT code but with smearing, older PAW data and coarser k-meshes, the spin–orbit part in its multicollinear form, which we trust less, differed from the projected form's by a median of 21%, and had the other sign for 6."}, "notes": ["The anisotropy field is 2K/M, the magnetic hardness is √(K/μ₀M²), and the bound on the energy product is for a coercivity as large as that field.", "The anisotropy is for 0 K, and includes the dipolar energy. We haven't tested the orbital moments against measurements.", "An element's sites are numbered as they come in the structure.", "The remaining notes are on the crystal's structure and ground state.", "r²SCAN puts the magnetic metals Cr, Fe and Co too low in energy beside many of their compounds, so one that has been made can seem unstable, most of all where that element is among its competing phases.", "r²SCAN can give a metal moments that are too large, or that the real one lacks, and can choose the wrong order."], "values": {"anisotropy_constant_MJ_per_m3": 0.77, "anisotropy_energy_meV_per_magnetic_atom": 0.096, "easy_axis": "c", "direction_is_clear_of_the_k_point_error": true, "anisotropy_field_T": 2.2, "magnetic_hardness_parameter": 1.1, "bound_on_the_energy_product_kJ_per_m3": 158, "spin_magnetisation_T": 0.89, "orbital_moments_μB": {"spins along c": {"Sc": -0.016, "Co1": 0.096, "Co2": 0.102, "Co3": 0.09, "Co4": 0.091}, "spins along a": {"Sc": -0.016, "Co1": 0.086, "Co2": 0.089, "Co3": 0.084, "Co4": 0.085}}}, "structure": {"cell": {"a": 4.836, "c": 7.901}, "sites": [["Sc", "1a", 0, 0, 0], ["Mg", "1a", 0, 0, 0.3782], ["Mg", "1b", "1/3", "2/3", 0.4962], ["Mg", "1b", "1/3", "2/3", 0.8678], ["Co", "1c", "2/3", "1/3", 0.4324], ["Co", "1c", "2/3", "1/3", 0.9359], ["Co", "3d", 0.4968, 0.5032, 0.1859], ["Co", "3d", 0.8355, 0.1645, 0.6847]], "relaxed_in": "r²SCAN", "starting_structure": "a calculated one from the Alexandria database"}, "ground_state": {"method": "r²SCAN", "program": "dft", "energy_above_hull_meV_per_atom": 11, "magnetic_order": "ferromagnetic"}, "notes_on_the_results": {"notes": ["Spin–orbit coupling is added to the collinear state by second variation. In r²SCAN the spin moments within atomic spheres are Sc −0.41, Mg1 −0.09, Mg2 −0.10, Mg3 −0.10, Co1 1.89, Co2 1.83, Co3 1.77, Co4 1.84 μB. The magnetic atoms are taken to be those of Co1, Co2, Co3 and Co4.", "The easy axis is c. Spins at right angles to it, along a, cost 0.096 meV per magnetic atom more, so K = 0.77 MJ/m³, to within about 0.04 from the k-points and how they are summed.", "In meV per magnetic atom, the energy along a less that along c is made of +0.092 from spin–orbit coupling in second variation with smearing, +0.003 from removing the smearing and +0.000 from the dipolar fields between the atoms (without a sample's shape). Half the change in each element's spin–orbit energy is Sc +0.000, Mg +0.000, Co +0.091. That splits what two elements cause together equally between them, and would add up to the first part if second order were exact.", "Orbital moments are means over a site's atoms, projected on orthogonalised (Löwdin) atomic orbitals, in second variation, and positive where parallel to the atom's spin.", "The dipolar part is summed over the spin density of the run without spin–orbit coupling. It leaves out each atom's field on itself, taking an atom to be all the points that lie nearest to it.", "In its projected form, r²SCAN sees the spin density only along the direction that is being tested, so a tilt of the spins away from that direction has no exchange field. Symmetry lets the spins cant when they lie along some of these directions. The projected form leaves out the energy of that canting, which can exceed the whole anisotropy, and reverse its sign.", "The finest k-mesh has 2,304 points. The directions' energies are summed on it by tetrahedra, which have no smearing but converge more slowly with the k-mesh. The density, the spin and orbital moments and the elements' shares have a Gaussian smearing of 0.1 eV. The PAW data and the cutoff, of 561 eV, are the defaults of the DFT code."]}, "run_times": {"this_property": ["r²SCAN single point (12 atoms, 288 k-points, spin-polarised): 32 s on 4 vCPUs (Intel Xeon).", "NumPy and SciPy, dipolar sum over the spin density: 4 s on 4 vCPUs (Intel Xeon).", "r²SCAN single point with force-theorem magnetic anisotropy, continued from the converged state (12 atoms, 288 k-points, 2,304-point k-mesh for the non-self-consistent bands, spin-polarised): 5.4 min on 4 vCPUs (Intel Xeon).", "Together these used 24 vCPU-minutes."]}}